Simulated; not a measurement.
{"formula": "CuZrF6", "space_group": "P-1", "property": "band gap and magnetic moments under pressure", "method": {"name": "r²SCAN, from cells of slightly less and more volume with the shape and atoms relaxed, at 0 K", "program": "dft", "known_error": "In our tests of r²SCAN on nine mostly stiff crystals without moments, the gap's dE/d ln V was on average 1.0 eV from the measured one and its dE/dP 7 meV per GPa, though a soft crystal's error per GPa can be many times that, and those tests say nothing of a magnet's slopes."}, "notes": ["The remaining notes are on the crystal's structure and ground state.", "r²SCAN can choose the wrong magnetic order, or give one to a crystal that really has none."], "caution": "Some of these results are doubtful; see the notes after them.", "values": {"gap_slope_with_pressure_meV_per_GPa": -33.3, "gap_slope_with_log_volume_eV": 0.32, "least_direct_gap_slope_with_log_volume_eV": 0.35, "log_moment_slope_with_log_volume": -0.02, "hydrostatic_bulk_modulus_GPa": 9.5}, "structure": {"cell": {"a": 5.218, "b": 5.287, "c": 5.51, "alpha": 62.31, "beta": 89.77, "gamma": 62.03}, "sites": [["Cu", "1a", 0, 0, 0], ["Zr", "1f", 0.5, 0, 0.5], ["F", "2i", 0.1414, 0.1042, 0.2429], ["F", "2i", 0.2386, 0.1133, 0.7523], ["F", "2i", 0.3823, 0.4767, 0.2623]], "relaxed_in": "r²SCAN", "starting_structure": "a calculated one from the Materials Project"}, "ground_state": {"method": "r²SCAN", "program": "dft", "energy_above_hull_meV_per_atom": 44, "band_gap_eV": 1.18, "magnetic_order": "antiferromagnetic"}, "notes_on_the_results": {"notes": ["With 2% less and more volume (steps of 0.02 in ln V), and the shape and atoms relaxed, in the same magnetic order, the pressure changes by +0.23 and −0.15 GPa, which is a bulk modulus of 9.5 GPa. Each 1% of volume changes a by 0.50%, b by 0.62% and c by 0.06%, and the angles too.", "The r²SCAN gap changes by −5 meV when squeezed and by +8 meV when stretched, so dE/d ln V is 0.32 eV and dE/dP is −33.3 meV per GPa.", "The least direct gap changes by −6 meV when squeezed and by +8 meV when stretched, so its dE/d ln V is 0.35 eV and its dE/dP is −37.0 meV per GPa.", "The integral of the spin density's size, which is 0.13 μB per atom, changes by +0.04% when squeezed and by −0.05% when stretched, so d ln m/d ln V is −0.02.", "A slope of under 1 eV in the volume is within the method's error, so even its sign is unsure.", "The remaining notes are on the crystal's structure and ground state.", "The crystal's relaxation began in space group R-3 with 8 atoms in the primitive cell, and didn't keep that symmetry.", "Without a U, the gap in r²SCAN of a compound with moments on an open d shell can be several times too narrow."]}, "run_times": {"this_property": ["r²SCAN relaxation in a fixed cell, 11 runs (16 atoms, 168 k-points, spin-polarised): from 24 s (1 step) to 62 s (5 steps) on 16 vCPUs, summing to 8.1 min.", "r²SCAN single point with band energies, 3 runs (16 atoms, 168 k-points, bands at 52 k-points, spin-polarised): 16 to 23 s each on 16 vCPUs (AMD EPYC), summing to 57 s.", "Together these used 2.4 vCPU-hours."]}}